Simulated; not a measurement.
{"series": "Core levels after a step on hydroxylated β-Ga₂O₃(010), with 5.8 terminal OH and 5.8 bridging OH per nm²: GaMe₃ loses one Me after another, the first as it arrives from the gas", "what_changes": "the number of ligands already lost", "about": "These values are gathered from the members' own records, and the series may have further members that aren't given here. A pair of members is compared in the methods that have both. The methods disagree on it if two put it in opposite orders, each by more than any stated margin, and it's otherwise too close to tell if one is within that margin. Signs are counted likewise. A percentage is null where the mean size is within the margin. Agreement between methods doesn't show that they're right.", "quantities": [{"quantity": "Ga 2p3/2 binding energy from the clean face's vacuum level, in eV", "methods_and_checks": ["Plane-wave PAW DFT in VASP 6.6.1, as the difference of total energies with and without a core hole, corrected on a surface for the hole's periodic images. Each functional takes the same structure, which r²SCAN+rVV10 in our DFT code relaxed, mostly from a learned potential's proposal. Each element's binding energies are tied to one measured line, so the functionals' agreement on their size shows little, and it's their changes between members that test them. The runs have a frozen core, and on our test molecules r²SCAN's 2p shifts of Al, Si, P and S were on average 6 to 7% larger than all-electron PySCF's, by up to 0.6 eV, and some metals' were off by as large a share or more. A small shift whose initial- and final-state parts nearly cancel can be off by a larger one. A member with unlike atoms of an element gives the sort that its note names. Unless the quantity names an element, that atom can be of another element from one member to the next, as the one that binds comes first. Outside metals each face has its own zero, its vacuum level, so a change of binding energy between faces includes that of their potentials, and spectra wouldn't show it as it stands. Members can differ in their site and coverage, and their own records have the known errors."], "members": [{"member": "0", "note": "2p3/2 of Ga in C2H6Ga, bonded to 2 C, and to 2 O of the surface; its sort is unchecked against measurements", "r²SCAN": 1122.22, "HSE06": 1122.29, "PBEsol": 1122.03}, {"member": "1", "note": "2p3/2 of Ga in CH3Ga, bonded to C, and to 4 O of the surface; its sort is unchecked against measurements", "r²SCAN": 1122.15, "HSE06": 1122.27, "PBEsol": 1121.94}], "agreement": {"margin": 0.1, "all methods": {"on_each_member's_sign": {"agree": 2, "disagree": 0}, "on_each_pair's_order": {"agree": 0, "disagree": 0, "too_close_to_tell": 1}}, "HSE06 against r²SCAN": {"on_each_member's_sign": {"agree": 2, "disagree": 0}, "on_each_pair's_order": {"agree": 0, "disagree": 0, "too_close_to_tell": 1}, "mean_difference": 0.095, "mean_absolute_difference_as_percent_of_the_mean_size": 0.0, "mean_absolute_difference_in_changes_between_members_as_percent_of_their_mean_size": null}, "PBEsol against r²SCAN": {"on_each_member's_sign": {"agree": 2, "disagree": 0}, "on_each_pair's_order": {"agree": 0, "disagree": 0, "too_close_to_tell": 1}, "mean_difference": -0.2, "mean_absolute_difference_as_percent_of_the_mean_size": 0.0, "mean_absolute_difference_in_changes_between_members_as_percent_of_their_mean_size": null}}}, {"quantity": "C 1s binding energy from the clean face's vacuum level, in eV", "methods_and_checks": ["Plane-wave PAW DFT in VASP 6.6.1, as the difference of total energies with and without a core hole, corrected on a surface for the hole's periodic images. Each functional takes the same structure, which r²SCAN+rVV10 in our DFT code relaxed, mostly from a learned potential's proposal. Each element's binding energies are tied to one measured line, so the functionals' agreement on their size shows little, and it's their changes between members that test them. The runs have a frozen core, and on our test molecules r²SCAN's 2p shifts of Al, Si, P and S were on average 6 to 7% larger than all-electron PySCF's, by up to 0.6 eV, and some metals' were off by as large a share or more. A small shift whose initial- and final-state parts nearly cancel can be off by a larger one. A member with unlike atoms of an element gives the sort that its note names. Unless the quantity names an element, that atom can be of another element from one member to the next, as the one that binds comes first. Outside metals each face has its own zero, its vacuum level, so a change of binding energy between faces includes that of their potentials, and spectra wouldn't show it as it stands. Members can differ in their site and coverage, and their own records have the known errors."], "members": [{"member": "0", "note": "1s of C in C2H6Ga, bonded to 3 H and Ga; its sort is unchecked against measurements", "r²SCAN": 288.49, "HSE06": 288.54, "PBEsol": 288.5}, {"member": "1", "note": "1s of C in CH3Ga, bonded to 3 H and Ga; its sort is unchecked against measurements", "r²SCAN": 288.51, "HSE06": 288.55, "PBEsol": 288.57}], "agreement": {"margin": 0.1, "all methods": {"on_each_member's_sign": {"agree": 2, "disagree": 0}, "on_each_pair's_order": {"agree": 0, "disagree": 0, "too_close_to_tell": 1}}, "HSE06 against r²SCAN": {"on_each_member's_sign": {"agree": 2, "disagree": 0}, "on_each_pair's_order": {"agree": 0, "disagree": 0, "too_close_to_tell": 1}, "mean_difference": 0.045, "mean_absolute_difference_as_percent_of_the_mean_size": 0.0, "mean_absolute_difference_in_changes_between_members_as_percent_of_their_mean_size": null}, "PBEsol against r²SCAN": {"on_each_member's_sign": {"agree": 2, "disagree": 0}, "on_each_pair's_order": {"agree": 0, "disagree": 0, "too_close_to_tell": 1}, "mean_difference": 0.035, "mean_absolute_difference_as_percent_of_the_mean_size": 0.0, "mean_absolute_difference_in_changes_between_members_as_percent_of_their_mean_size": null}}}, {"quantity": "shift from the substrate's own line, of a surface atom that the species has changed, in eV", "methods_and_checks": ["Plane-wave PAW DFT in VASP 6.6.1, as the difference of total energies with and without a core hole, corrected on a surface for the hole's periodic images. Each functional takes the same structure, which r²SCAN+rVV10 in our DFT code relaxed, mostly from a learned potential's proposal. Each element's binding energies are tied to one measured line, so the functionals' agreement on their size shows little, and it's their changes between members that test them. The runs have a frozen core, and on our test molecules r²SCAN's 2p shifts of Al, Si, P and S were on average 6 to 7% larger than all-electron PySCF's, by up to 0.6 eV, and some metals' were off by as large a share or more. A small shift whose initial- and final-state parts nearly cancel can be off by a larger one. A member with unlike atoms of an element gives the sort that its note names. Unless the quantity names an element, that atom can be of another element from one member to the next, as the one that binds comes first. Outside metals each face has its own zero, its vacuum level, so a change of binding energy between faces includes that of their potentials, and spectra wouldn't show it as it stands. Members can differ in their site and coverage, and their own records have the known errors."], "members": [{"member": "0", "note": "1s of surface O bonded to 2 Ga, and to Ga of the species; its sort is unchecked against measurements", "r²SCAN": 0.22, "HSE06": 0.22, "PBEsol": 0.23}, {"member": "1", "note": "1s of surface O bonded to 2 Ga, and to Ga of the species; its sort is unchecked against measurements", "r²SCAN": -0.13, "HSE06": -0.13, "PBEsol": -0.12}], "agreement": {"margin": 0.1, "all methods": {"on_each_member's_sign": {"agree": 2, "disagree": 0}, "on_each_pair's_order": {"agree": 1, "disagree": 0}}, "HSE06 against r²SCAN": {"on_each_member's_sign": {"agree": 2, "disagree": 0}, "on_each_pair's_order": {"agree": 1, "disagree": 0}, "mean_difference": 0.0, "mean_absolute_difference_as_percent_of_the_mean_size": 0.0, "mean_absolute_difference_in_changes_between_members_as_percent_of_their_mean_size": 0.0}, "PBEsol against r²SCAN": {"on_each_member's_sign": {"agree": 2, "disagree": 0}, "on_each_pair's_order": {"agree": 1, "disagree": 0}, "mean_difference": 0.01, "mean_absolute_difference_as_percent_of_the_mean_size": 5.7, "mean_absolute_difference_in_changes_between_members_as_percent_of_their_mean_size": 0.0}}}]}